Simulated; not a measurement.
{"material": "monolayer ZrNCl on AuAl₂(111)", "family": "contacts to monolayer semiconductors", "design": {"channel": "ZrNCl", "contact": "AuAl2", "face": null}, "system": "monolayer ZrNCl on AuAl₂(111)", "channel": "ZrNCl", "contact": "AuAl₂", "contact_structure": "fluorite", "contact_face": "(111)", "method": "One unstrained sheet on a slab of the contact, relaxed in r²SCAN+rVV10 by our DFT code, with 0.1 eV of Gaussian smearing, from a structure that the learned potential PET-MAD had chosen and relaxed. The free sheet's HSE06 band edges, with spin–orbit shifts from r²SCAN in VASP, are placed by the electrostatic potential at the sheet's innermost atoms. The values are the cells' weighted mean.", "check_against_measurements": {"summary": "Against published spectra of 18 monolayers on clean conductors (such as those of Bruix et al.), hole barriers were 0.20 eV off (root mean square, and 0.64 at worst), and the change from one channel to another 0.13 eV off, while three monolayer transistors' electron barriers (Xing et al. and Liu et al.) were 0.16 to 0.63 eV under the calculated ones. The change from one contact to another is much less sure: in those spectra it was 0.23 eV off, no better than predicting no change (0.20), and in devices, mostly of thicker flakes that were calculated as one sheet, it was 0.34 eV off against 0.42, a gain that rests on one laboratory's series, with only 5 of 14 large calculated changes measured at half their size or more. One more measured contact gave no result, as its relaxation didn't settle. A later comparison, with one spectrum each of MoSSe, WSSe, PtTe₂, phosphorene, arsenene and PbI₂ (such as that of Sakano et al.), was worse: their hole barriers were 0.38 eV off (0.73 for phosphorene), and a change of channel 0.41 eV, against 0.73 for predicting none. Beyond those, only the dichalcogenides of Mo and W, PtSe₂, InSe and GaSe were compared. The other properties, the metallic compounds and most of the other contacts weren't.", "properties": {"electron barrier": {"bar": "missed, with an error of 0.23 eV in a change of contact in spectra, against 0.20 for predicting no change, though it met the bar in devices and, over all the spectra, for a change of channel", "least_change_taken_as_resolved": "0.45 eV"}, "hole barrier": {"bar": "missed, with an error of 0.23 eV in a change of contact in spectra, against 0.20 for predicting no change, though it met the bar in devices and, over all the spectra, for a change of channel", "least_change_taken_as_resolved": "0.45 eV"}}, "failed": {"a barrier's change between two contacts, against spectra": "an error in a change of 0.23 eV, against a bar of 0.40 and 0.20 for predicting no change, though it beat that against devices"}}, "limits": "This is an ideal, clean and static contact to an undoped sheet, unlike a metal that is evaporated straight onto one. The free sheet's edges are moved rigidly, which leaves out the contact's screening of the gap and the mixing of their states. Barriers read from transistors can be far lower. Only pure Fe, Co and Ni have spin, and no charge density wave is looked for, though a contact's free top layer can relax into one. The sheet can shift one thin slab's work function by up to about 0.3 eV.", "definitions": "The electron barrier is the sheet's conduction edge less the Fermi level, and the hole barrier the Fermi level less its valence edge. The spacing is between the two facing planes of atoms. The work of separation parts the two without letting either relax.", "free_sheet": {"structure": "β", "lattice_A": [3.604, 3.604], "ionisation_energy_eV": 7.379, "electron_affinity_eV": 4.498}, "values": {"electron_barrier_eV": 0.123, "hole_barrier_eV": 2.758, "work_function_of_slab_underside_eV": 4.347, "vacuum_level_change_on_adding_sheet_eV": 0.353, "rigid_work_of_separation_J_per_m2": 0.351, "spacing_between_outer_planes_A": 2.884}, "cells": [{"contact_thickness": "9 planes", "contact_strains": [-0.0185, -0.0185], "area_A2": 44.99, "weight": 0.5, "values": {"electron_barrier_eV": 0.101, "hole_barrier_eV": 2.78, "work_function_of_slab_underside_eV": 4.312, "vacuum_level_change_on_adding_sheet_eV": 0.371, "rigid_work_of_separation_J_per_m2": 0.377, "spacing_between_outer_planes_A": 2.839}, "largest_force_eV_per_A": 0.009, "structure_from_learned_potential": {"cell_A": [[7.207, 0.0, 0.0], [-3.604, 6.242, 0.0], [0.0, 0.0, 31.724]], "symbols": ["Zr", "Zr", "N", "N", "Cl", "Cl", "Zr", "Zr", "N", "N", "Cl", "Cl", "Zr", "Zr", "N", "N", "Cl", "Cl", "Zr", "Zr", "N", "N", "Cl", "Cl", "Al", "Al", "Al", "Au", "Au", "Au", "Al", "Al", "Al", "Al", "Al", "Al", "Au", "Au", "Au", "Al", "Al", "Al", "Al", "Al", "Al", "Au", "Au", "Au", "Al", "Al", "Al"], "positions_A": [[-0.001, -0.011, 22.939], [1.784, 1.026, 20.32], [-0.002, -0.012, 20.757], [1.797, 1.033, 22.467], [-0.007, 2.077, 24.724], [0.008, 2.061, 18.488], [-1.806, 3.108, 22.921], [-0.005, 4.152, 20.311], [-1.817, 3.097, 20.724], [-0.004, 4.152, 22.447], [-1.802, 5.189, 24.724], [-1.823, 5.186, 18.488], [3.599, -0.006, 22.921], [5.412, 1.02, 20.32], [3.596, 0.007, 20.724], [5.404, 1.025, 22.467], [3.598, 2.07, 24.723], [3.601, 2.073, 18.299], [1.802, 3.113, 22.921], [3.603, 4.163, 20.319], [1.814, 3.106, 20.724], [3.604, 4.149, 22.467], [1.791, 5.186, 24.724], [1.799, 5.208, 18.486], [0.001, 0.0, 15.441], [3.604, 2.081, 15.663], [0.001, 4.162, 15.436], [2.418, 4.137, 14.811], [-1.185, 6.264, 14.81], [-1.226, 2.08, 14.812], [1.201, 2.081, 13.86], [-2.402, 4.161, 13.86], [1.201, 6.242, 13.86], [2.402, 4.161, 12.187], [-1.201, 6.242, 12.187], [-1.201, 2.081, 12.187], [1.201, 2.081, 11.239], [-2.402, 4.161, 11.239], [1.201, 6.242, 11.239], [0.0, 0.0, 10.292], [3.604, 2.081, 10.292], [0.0, 4.161, 10.292], [1.201, 2.081, 8.641], [-2.402, 4.161, 8.641], [4.805, 0.0, 8.641], [0.0, 0.0, 7.65], [3.604, 2.081, 7.65], [0.0, 4.161, 7.65], [2.402, 4.161, 7.0], [-1.201, 6.242, 7.0], [-1.201, 2.081, 7.0]]}, "structure_after_dft": {"cell_A": [[7.207, 0.0, 0.0], [-3.604, 6.242, 0.0], [0.0, 0.0, 31.724]], "symbols": ["Zr", "Zr", "N", "N", "Cl", "Cl", "Zr", "Zr", "N", "N", "Cl", "Cl", "Zr", "Zr", "N", "N", "Cl", "Cl", "Zr", "Zr", "N", "N", "Cl", "Cl", "Al", "Al", "Al", "Au", "Au", "Au", "Al", "Al", "Al", "Al", "Al", "Al", "Au", "Au", "Au", "Al", "Al", "Al", "Al", "Al", "Al", "Au", "Au", "Au", "Al", "Al", "Al"], "positions_A": [[-0.005, -0.013, 22.865], [1.785, 1.021, 20.257], [-0.005, -0.013, 20.691], [1.796, 1.03, 22.406], [-0.006, 2.073, 24.657], [0.009, 2.059, 18.422], [-1.807, 3.106, 22.846], [-0.005, 4.148, 20.246], [-1.817, 3.098, 20.661], [-0.005, 4.148, 22.389], [-1.801, 5.187, 24.657], [-1.821, 5.181, 18.422], [3.598, -0.011, 22.846], [5.413, 1.02, 20.257], [3.595, 0.002, 20.661], [5.4, 1.025, 22.406], [3.599, 2.068, 24.655], [3.6, 2.069, 18.253], [1.799, 3.109, 22.846], [3.6, 4.162, 20.257], [1.812, 3.104, 20.661], [3.602, 4.148, 22.406], [1.793, 5.185, 24.657], [1.797, 5.205, 18.422], [0.0, 0.0, 15.485], [3.604, 2.08, 15.655], [-0.0, 4.161, 15.481], [2.413, 4.144, 14.775], [-1.191, 6.26, 14.774], [-1.222, 2.08, 14.775], [1.201, 2.081, 13.928], [-2.402, 4.161, 13.928], [1.201, 6.242, 13.928], [2.402, 4.161, 12.146], [-1.201, 6.242, 12.146], [-1.201, 2.081, 12.146], [1.201, 2.081, 11.307], [-2.402, 4.161, 11.307], [1.201, 6.242, 11.307], [0.0, 0.0, 10.441], [3.604, 2.081, 10.441], [0.0, 4.161, 10.441], [1.201, 2.081, 8.684], [-2.402, 4.161, 8.684], [4.805, 0.0, 8.684], [0.0, 0.0, 7.811], [3.604, 2.081, 7.811], [0.0, 4.161, 7.811], [2.402, 4.161, 7.068], [-1.201, 6.242, 7.068], [-1.201, 2.081, 7.068]]}}, {"contact_thickness": "12 planes", "contact_strains": [-0.0185, -0.0185], "area_A2": 44.99, "weight": 0.5, "values": {"electron_barrier_eV": 0.146, "hole_barrier_eV": 2.736, "work_function_of_slab_underside_eV": 4.382, "vacuum_level_change_on_adding_sheet_eV": 0.335, "rigid_work_of_separation_J_per_m2": 0.325, "spacing_between_outer_planes_A": 2.93}, "largest_force_eV_per_A": 0.013, "structure_from_learned_potential": {"cell_A": [[7.207, 0.0, 0.0], [-3.604, 6.242, 0.0], [0.0, 0.0, 35.262]], "symbols": ["Zr", "Zr", "N", "N", "Cl", "Cl", "Zr", "Zr", "N", "N", "Cl", "Cl", "Zr", "Zr", "N", "N", "Cl", "Cl", "Zr", "Zr", "N", "N", "Cl", "Cl", "Al", "Al", "Al", "Au", "Au", "Au", "Al", "Al", "Al", "Al", "Al", "Al", "Au", "Au", "Au", "Al", "Al", "Al", "Al", "Al", "Al", "Au", "Au", "Au", "Al", "Al", "Al", "Al", "Al", "Al", "Au", "Au", "Au", "Al", "Al", "Al"], "positions_A": [[1.794, 5.194, 26.458], [3.596, 6.237, 23.849], [1.782, 5.184, 24.262], [3.597, 6.236, 25.986], [1.796, 7.273, 28.262], [1.778, 7.272, 22.026], [-0.007, 8.317, 26.476], [1.779, 9.353, 23.857], [-0.009, 8.316, 24.293], [1.791, 9.358, 26.004], [-0.013, 10.402, 28.262], [0.004, 10.388, 22.025], [5.403, 5.197, 26.459], [7.202, 6.25, 23.856], [5.415, 5.19, 24.261], [7.203, 6.236, 26.004], [5.39, 7.271, 28.262], [5.396, 7.293, 22.023], [3.595, 8.321, 26.459], [5.407, 9.348, 23.857], [3.592, 8.334, 24.262], [5.398, 9.353, 26.004], [3.592, 10.396, 28.26], [3.597, 10.401, 21.836], [0.001, 0.002, 18.975], [3.605, 2.08, 18.98], [0.0, 4.162, 19.205], [2.378, 4.161, 18.356], [-1.185, 6.218, 18.354], [-1.185, 2.103, 18.354], [1.201, 2.081, 17.404], [-2.402, 4.161, 17.404], [1.201, 6.242, 17.404], [2.402, 4.161, 15.723], [-1.201, 6.242, 15.723], [-1.201, 2.081, 15.723], [1.201, 2.081, 14.784], [-2.402, 4.161, 14.784], [1.201, 6.242, 14.784], [0.0, 0.0, 13.851], [3.604, 2.081, 13.851], [0.0, 4.161, 13.851], [1.201, 2.081, 12.177], [-2.402, 4.161, 12.177], [4.805, 0.0, 12.177], [0.0, 0.0, 11.243], [3.604, 2.081, 11.243], [0.0, 4.161, 11.243], [2.402, 4.161, 10.294], [-1.201, 6.242, 10.294], [-1.201, 2.081, 10.294], [7.207, 0.0, 8.645], [3.604, 2.081, 8.645], [0.0, 4.161, 8.645], [2.402, 4.161, 7.648], [-1.201, 6.242, 7.648], [-1.201, 2.081, 7.648], [1.201, 2.081, 7.0], [-2.402, 4.161, 7.0], [4.805, 0.0, 7.0]]}, "structure_after_dft": {"cell_A": [[7.207, 0.0, 0.0], [-3.604, 6.242, 0.0], [0.0, 0.0, 35.262]], "symbols": ["Zr", "Zr", "N", "N", "Cl", "Cl", "Zr", "Zr", "N", "N", "Cl", "Cl", "Zr", "Zr", "N", "N", "Cl", "Cl", "Zr", "Zr", "N", "N", "Cl", "Cl", "Al", "Al", "Al", "Au", "Au", "Au", "Al", "Al", "Al", "Al", "Al", "Al", "Au", "Au", "Au", "Al", "Al", "Al", "Al", "Al", "Al", "Au", "Au", "Au", "Al", "Al", "Al", "Al", "Al", "Al", "Au", "Au", "Au", "Al", "Al", "Al"], "positions_A": [[1.793, 5.193, 26.43], [3.595, 6.236, 23.827], [1.786, 5.187, 24.25], [3.595, 6.236, 25.974], [1.797, 7.275, 28.239], [1.78, 7.266, 22.005], [-0.009, 8.316, 26.443], [1.784, 9.352, 23.832], [-0.009, 8.316, 24.269], [1.791, 9.358, 25.986], [-0.01, 10.401, 28.239], [0.006, 10.39, 22.005], [5.398, 5.196, 26.43], [7.199, 6.245, 23.832], [5.407, 5.193, 24.249], [7.201, 6.236, 25.986], [5.394, 7.273, 28.239], [5.394, 7.291, 22.005], [3.593, 8.318, 26.43], [5.404, 9.351, 23.832], [3.591, 8.327, 24.249], [5.396, 9.354, 25.986], [3.594, 10.397, 28.238], [3.595, 10.397, 21.89], [-0.0, 0.0, 18.997], [3.604, 2.08, 19.0], [-0.001, 4.16, 19.144], [2.384, 4.161, 18.278], [-1.192, 6.226, 18.278], [-1.193, 2.096, 18.278], [1.201, 2.081, 17.408], [-2.402, 4.161, 17.408], [1.201, 6.242, 17.408], [2.402, 4.161, 15.69], [-1.201, 6.242, 15.69], [-1.201, 2.081, 15.69], [1.201, 2.081, 14.769], [-2.402, 4.161, 14.769], [1.201, 6.242, 14.769], [0.0, 0.0, 13.889], [3.604, 2.081, 13.889], [0.0, 4.161, 13.889], [1.201, 2.081, 12.167], [-2.402, 4.161, 12.167], [4.805, 0.0, 12.167], [0.0, 0.0, 11.295], [3.604, 2.081, 11.295], [0.0, 4.161, 11.295], [2.402, 4.161, 10.346], [-1.201, 6.242, 10.346], [-1.201, 2.081, 10.346], [7.207, 0.0, 8.665], [3.604, 2.081, 8.665], [0.0, 4.161, 8.665], [2.402, 4.161, 7.756], [-1.201, 6.242, 7.756], [-1.201, 2.081, 7.756], [1.201, 2.081, 6.999], [-2.402, 4.161, 6.999], [4.805, 0.0, 6.999]]}}], "notes_on_the_results": {"notes": ["in the slab's own method the sheet's conduction edge lies at −0.13 eV from the Fermi level, so with 0.1 eV of smearing electrons enter that band and hold the Fermi level there; the electron barrier uses HSE06's edge with its spin–orbit shift, which lies at +0.26 eV from that one"]}, "run_times": ["starting structure from the learned potential PET-MAD, 2 runs (51 to 60 atoms): 42 to 62 s each on 16 vCPUs (AMD EPYC).", "r²SCAN+rVV10 relaxation in our DFT code, 2 runs (51 to 60 atoms): 321 to 382 s each on 16 vCPUs (AMD EPYC, Intel Xeon).", "r²SCAN+rVV10 single point in our DFT code, 2 runs (51 to 60 atoms): 146 to 148 s each on 16 vCPUs (AMD EPYC).", "r²SCAN+rVV10 single points on the whole and its two parts in our DFT code, 2 runs (51 to 60 atoms): 75 to 120 s each on 16 vCPUs (AMD EPYC)."]}